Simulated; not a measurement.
{"series": "Loss of NMe2 from M(NMe2)2(OH)2 as a radical, in the gas", "what_changes": "the central atom, M", "about": "These values are gathered from the members' own records, and the series may have further members that aren't given here. A pair of members is compared in the methods that have both. The methods disagree on it if two put it in opposite orders, each by more than any stated margin, and it's otherwise too close to tell if one is within that margin. Signs are counted likewise. A percentage is null where the mean size is within the margin. Agreement between methods doesn't show that they're right.", "quantities": [{"quantity": "the reaction's enthalpy at 298 K, in kJ/mol", "methods_and_checks": [{"for": ["Ti(NMe2)2(OH)2", "Zr(NMe2)2(OH)2", "Hf(NMe2)2(OH)2"], "about": "Single points, in Gaussian bases, on PBE0-D3(BJ) structures, with shared vibrational and spin–orbit terms. CCSD(T) is in a triple-zeta basis, with MP2's correction to quadruple zeta. A member may never have been made. The check that follows covers only the members that are marked as within it. On 30 measured transition metals' bond enthalpies (nearly all to F, Cl or methyl, and none of them to Zr or Hf), ωB97M-V is off by a mean of 18 kJ/mol (4.8%), and passes the marks that were set beforehand."}, {"for": ["Si(NMe2)2(OH)2", "Ge(NMe2)2(OH)2"], "about": "Single points, in Gaussian bases, on PBE0-D3(BJ) structures, with shared vibrational and spin–orbit terms. CCSD(T) is in a triple-zeta basis, with MP2's correction to quadruple zeta. A member may never have been made. The check that follows covers only the members that are marked as within it. On 36 measured main-group bond enthalpies (nearly all to H, halogens or alkyls, and none of them to Ga or In), ωB97M-V is off by a mean of 10 kJ/mol (3.1%), and passes the marks that were set beforehand."}], "members": [{"member": "Ti(NMe2)2(OH)2", "note": "ωB97M-V's reaction energy is 31 kJ/mol below CCSD(T)'s 326 (both electronic), so the main value is unsure.", "ωB97M-V": 284.0, "PBE0-D3(BJ)": 287.4, "r²SCAN-D4": 300.0, "ωB97M(2)": 306.7, "CCSD(T)": 315.1}, {"member": "Zr(NMe2)2(OH)2", "ωB97M-V": 352.7, "PBE0-D3(BJ)": 338.5, "r²SCAN-D4": 327.4, "ωB97M(2)": 355.4, "CCSD(T)": 357.2}, {"member": "Hf(NMe2)2(OH)2", "ωB97M-V": 376.2, "PBE0-D3(BJ)": 358.1, "r²SCAN-D4": 347.9, "ωB97M(2)": 379.5, "CCSD(T)": 380.6}, {"member": "Si(NMe2)2(OH)2", "ωB97M-V": 425.1, "PBE0-D3(BJ)": 396.1, "r²SCAN-D4": 379.4, "ωB97M(2)": 425.2, "CCSD(T)": 423.5}, {"member": "Ge(NMe2)2(OH)2", "ωB97M-V": 304.4, "PBE0-D3(BJ)": 287.0, "r²SCAN-D4": 264.3, "ωB97M(2)": 316.0, "CCSD(T)": 320.4}], "agreement": {"margin": 4.0, "all methods": {"on_each_member's_sign": {"agree": 5, "disagree": 0}, "on_each_pair's_order": {"agree": 9, "disagree": 1}}, "PBE0-D3(BJ) against ωB97M-V": {"on_each_member's_sign": {"agree": 5, "disagree": 0}, "on_each_pair's_order": {"agree": 9, "disagree": 0, "too_close_to_tell": 1}, "mean_difference": -15.1, "mean_absolute_difference_as_percent_of_the_mean_size": 4.7, "mean_absolute_difference_in_changes_between_members_as_percent_of_their_mean_size": 19.4}, "r²SCAN-D4 against ωB97M-V": {"on_each_member's_sign": {"agree": 5, "disagree": 0}, "on_each_pair's_order": {"agree": 9, "disagree": 1}, "mean_difference": -24.7, "mean_absolute_difference_as_percent_of_the_mean_size": 8.9, "mean_absolute_difference_in_changes_between_members_as_percent_of_their_mean_size": 39.0}, "ωB97M(2) against ωB97M-V": {"on_each_member's_sign": {"agree": 5, "disagree": 0}, "on_each_pair's_order": {"agree": 10, "disagree": 0}, "mean_difference": 8.08, "mean_absolute_difference_as_percent_of_the_mean_size": 2.3, "mean_absolute_difference_in_changes_between_members_as_percent_of_their_mean_size": 15.3}, "CCSD(T) against ωB97M-V": {"on_each_member's_sign": {"agree": 5, "disagree": 0}, "on_each_pair's_order": {"agree": 10, "disagree": 0}, "mean_difference": 10.9, "mean_absolute_difference_as_percent_of_the_mean_size": 3.3, "mean_absolute_difference_in_changes_between_members_as_percent_of_their_mean_size": 21.8}}}, {"quantity": "the length of the bond that breaks, in Å", "methods_and_checks": ["Relaxed in PBE0-D3(BJ), in the DFT code. On 33 measured gas-phase bond lengths, PBE0-D3(BJ) is off by a mean of 0.009 Å (0.5%), and passes the marks that were set beforehand."], "members": [{"member": "Ti(NMe2)2(OH)2", "PBE0-D3(BJ)": 1.886}, {"member": "Zr(NMe2)2(OH)2", "PBE0-D3(BJ)": 2.044}, {"member": "Hf(NMe2)2(OH)2", "PBE0-D3(BJ)": 2.031}, {"member": "Si(NMe2)2(OH)2", "PBE0-D3(BJ)": 1.701}, {"member": "Ge(NMe2)2(OH)2", "PBE0-D3(BJ)": 1.799}]}]}